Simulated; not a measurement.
{"formula": "KEuGeS4", "space_group": "P2_1", "property": "the optical frequencies, with the atoms that move in each", "method": {"name": "lattice dynamics at Γ, starting from the crystal as relaxed in vdW-DF-cx", "program": "VASP 6.6.1", "run_in": "vdW-DF-cx", "as_run": ["VASP calculated the vibrations at Γ from displacements in vdW-DF-cx, for the relaxed crystal, in its magnetic order."], "in_general": "The harmonic frequencies at the zone centre of the primitive cell are calculated in the ground state's own method and magnetic order, for a metal or an insulator. They leave out the longitudinal shift, anharmonicity and the rest of the zone, so they can't show that a crystal is stable. Against 15 or more crystals' measurements, r²SCAN's and HSE06's highest frequency was typically 2 or 3% off, more if soft. Our DFT code gives the force constants, or VASP the forces on displaced atoms, from which our own scripts take them. The scripts impose the crystal's symmetry and the acoustic sum rule, and find the modes.", "caveats": ["The ground state's runs didn't search the filling of the open d or f shell, so a state of lower energy, perhaps with a gap, may have been missed."]}, "notes": ["VASP calculated the vibrations at Γ from displacements in vdW-DF-cx, for the relaxed crystal, in its magnetic order."], "structure": {"cell": {"a": 6.61, "b": 6.445, "c": 8.701, "beta": 108.12}, "sites": [["K", "2a", 0.2338, 0, 0.4369], ["Eu", "2a", 0.2671, 0.9766, 0.9447], ["Ge", "2a", 0.2775, 0.5111, 0.1819], ["S", "2a", 0.0777, 0.5552, 0.9264], ["S", "2a", 0.0836, 0.5146, 0.3452], ["S", "2a", 0.472, 0.2574, 0.7712], ["S", "2a", 0.4914, 0.2356, 0.2169]], "relaxed_in": "vdW-DF-cx", "starting_structure": "a measured one from the Crystallography Open Database"}, "values": {"lowest_optical_vibration_at_Γ_in_cm⁻¹": 63, "highest_vibration_at_Γ_without_the_longitudinal_shift_in_cm⁻¹": 399}, "notes_on_the_results": {"notes": ["Optical vibrations at Γ in cm⁻¹, each with the element that has the largest share of its kinetic energy: 63 (40% Eu), 67 (38% Eu), 68 (32% K), 68 (41% Eu), 73 (51% K), 75 (49% K), 81 (46% Eu), 89 (40% K), 97 (53% K), 104 (30% K), 105 (41% Eu), 114 (50% S), 118 (64% S), 120 (44% S), 123 (32% K), 128 (38% K), 128 (29% Eu), 137 (61% S), 139 (95% S), 164 (89% S), 170 (94% S), 176 (87% S), 182 (90% S), 187 (90% S), 197 (93% S), 208 (91% S), 210 (82% S), 215 (82% S), 220 (86% S), 226 (92% S), 230 (93% S), 353 (69% S), 354 (70% S), 354 (99% S), 357 (98% S), 374 (68% S), 376 (71% S), 396 (66% S), 399 (67% S).", "Each element's frequency in cm⁻¹, if one of its atoms moved in every primitive cell, all in step, with the other atoms held, as a root mean square over sites and directions: K 97, Eu 100, Ge 234 and S 236. The root mean square of all the frequencies at Γ, with the three acoustic ones as zero, is 206 cm⁻¹."]}, "run_times": {"this_calculation": ["VASP, vdW-DF-cx forces in one displaced cell for Γ phonons, 42 runs (14 atoms, 240 k-points, spin-polarised): 26 to 83 min each on 16 vCPUs, summing to 35 h."]}}